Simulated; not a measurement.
{"formula": "C18H16MnN5O4", "space_group": "P-1", "property": "infrared spectrum", "method": {"name": "r²SCAN+rVV10, from the harmonic vibrations at Γ and the Born charges, with those charges from Berry phases, and with the electronic permittivity in HSE06", "program": "dft", "known_error": "In our tests of r²SCAN on 200 measured infrared and Raman lines of 41 crystals, half of the frequencies were within 1.6% and nine in ten within 7%, soft ones worst, but no intensity was compared with a measurement; none of those tests was on a magnet."}, "notes": ["In our tests HSE06's electronic permittivity was 5% below the measured one in MnO, and 7 to 25% below PBEsol+U's in four oxides.", "By symmetry, the optical modes are 63Ag, seen in Raman spectra alone; and 66Au, seen in infrared spectra alone.", "Only a few kinds of bond are examined in naming a mode's motion, so it may also stretch others.", "The lines are at their harmonic, transverse frequencies. Stability away from Γ wasn't calculated. Intensities are areas, averaged over directions and for a mole of the formula as it's written. A relative one has the largest as 100, and is null where symmetry forbids the line. Only the main shares of the kinetic energy are given.", "Harmonic stretches of bonds to H lie several per cent above the real ones.", "The remaining notes are on the crystal's structure and ground state.", "r²SCAN makes azides too stable beside N₂. So an azide can seem stable though the real one would release energy by giving off N₂.", "Without a U, the gap in r²SCAN+rVV10 of a compound with moments on an open d shell can be several times too narrow.", "r²SCAN+rVV10 can choose the wrong magnetic order, or give one to a crystal that really has none."], "structure": {"cell": {"a": 6.226, "b": 6.582, "c": 11.727, "alpha": 79.23, "beta": 82.77, "gamma": 60.38}, "sites": [["Mn", "1a", 0, 0, 0], ["C", "2i", 0.018, 0.9569, 0.7533], ["C", "2i", 0.1428, 0.0946, 0.7168], ["C", "2i", 0.1814, 0.158, 0.5979], ["C", "2i", 0.1542, 0.2525, 0.1407], ["C", "2i", 0.1719, 0.2484, 0.2702], ["C", "2i", 0.2376, 0.1567, 0.801], ["C", "2i", 0.3122, 0.2789, 0.5611], ["C", "2i", 0.3731, 0.2776, 0.761], ["C", "2i", 0.4093, 0.3366, 0.6436], ["O", "2i", 0.0394, 0.1233, 0.3283], ["O", "2i", 0.2124, 0.1025, 0.9133], ["N", "1e", 0.5, 0.5, 0], ["N", "2i", 0.0421, 0.1018, 0.1408], ["N", "2i", 0.3266, 0.6272, 0.0529], ["H", "2i", 0.0358, 0.4293, 0.0964], ["H", "2i", 0.1077, 0.1093, 0.5351], ["H", "2i", 0.0795, 0.4223, 0.2972], ["H", "2i", 0.3409, 0.3257, 0.4692], ["H", "2i", 0.3333, 0.1805, 0.0942], ["H", "2i", 0.36, 0.1476, 0.3002], ["H", "2i", 0.4513, 0.319, 0.8252], ["H", "2i", 0.5155, 0.4285, 0.6155]], "relaxed_in": "r²SCAN+rVV10", "starting_structure": "a measured one from the Crystallography Open Database"}, "values": {"infrared_active_lines": 66, "strongest_line_cm-1": 2099, "its_intensity_km_per_mol": 2732, "total_intensity_km_per_mol": 11318, "highest_polar_longitudinal_frequency_cm-1": 3197, "lines": [{"frequency_cm-1": 46, "symmetry": "Au", "relative_intensity": 0, "raman_active": false, "kinetic_energy": "C 41%, Mn 24%, O 17%", "motion": "turns C₉H₈O₂N groups"}, {"frequency_cm-1": 50, "symmetry": "Ag", "relative_intensity": null, "raman_active": true, "kinetic_energy": "C 71%, O 19%", "motion": "shifts C₉H₈O₂N groups"}, {"frequency_cm-1": 58, "symmetry": "Ag", "relative_intensity": null, "raman_active": true, "kinetic_energy": "C 70%, O 16%", "motion": "shifts C₉H₈O₂N groups"}, {"frequency_cm-1": 98, "symmetry": "Au", "relative_intensity": 0, "raman_active": false, "kinetic_energy": "C 55%", "motion": "turns C₉H₈O₂N groups"}, {"frequency_cm-1": 110, "symmetry": "Ag", "relative_intensity": null, "raman_active": true, "kinetic_energy": "C 48%, O 28%"}, {"frequency_cm-1": 112, "symmetry": "Au", "relative_intensity": 8, "raman_active": false, "kinetic_energy": "Mn 43%, C 29%"}, {"frequency_cm-1": 126, "symmetry": "Au", "relative_intensity": 0, "raman_active": false, "kinetic_energy": "N 74%, C 18%", "motion": "shifts N₃ groups"}, {"frequency_cm-1": 128, "symmetry": "Ag", "relative_intensity": null, "raman_active": true, "kinetic_energy": "C 60%, O 27%", "motion": "bends C₉H₈O₂N groups"}, {"frequency_cm-1": 131, "symmetry": "Au", "relative_intensity": 0, "raman_active": false, "kinetic_energy": "C 55%, O 27%", "motion": "bends C₉H₈O₂N groups"}, {"frequency_cm-1": 135, "symmetry": "Ag", "relative_intensity": null, "raman_active": true, "kinetic_energy": "N 52%, C 34%"}, {"frequency_cm-1": 139, "symmetry": "Au", "relative_intensity": 9, "raman_active": false, "kinetic_energy": "N 54%, C 25%"}, {"frequency_cm-1": 153, "symmetry": "Au", "relative_intensity": 1, "raman_active": false, "kinetic_energy": "N 83%", "motion": "shifts N₃ groups"}, {"frequency_cm-1": 158, "symmetry": "Ag", "relative_intensity": null, "raman_active": true, "kinetic_energy": "C 52%, O 23%, N 19%"}, {"frequency_cm-1": 184, "symmetry": "Ag", "relative_intensity": null, "raman_active": true, "kinetic_energy": "C 48%, N 23%, O 18%"}, {"frequency_cm-1": 186, "symmetry": "Au", "relative_intensity": 1, "raman_active": false, "kinetic_energy": "C 43%, O 22%, N 19%", "motion": "bends C₉H₈O₂N groups"}, {"frequency_cm-1": 194, "symmetry": "Ag", "relative_intensity": null, "raman_active": true, "kinetic_energy": "C 42%, O 29%, N 22%"}, {"frequency_cm-1": 210, "symmetry": "Ag", "relative_intensity": null, "raman_active": true, "kinetic_energy": "C 53%, N 27%"}, {"frequency_cm-1": 218, "symmetry": "Au", "relative_intensity": 0, "raman_active": false, "kinetic_energy": "C 46%, O 30%", "motion": "bends C₉H₈O₂N groups"}, {"frequency_cm-1": 229, "symmetry": "Ag", "relative_intensity": null, "raman_active": true, "kinetic_energy": "N 47%, C 33%"}, {"frequency_cm-1": 238, "symmetry": "Ag", "relative_intensity": null, "raman_active": true, "kinetic_energy": "C 44%, N 34%", "motion": "bends C₉H₈O₂N groups"}, {"frequency_cm-1": 240, "symmetry": "Au", "relative_intensity": 0, "raman_active": false, "kinetic_energy": "C 44%, N 28%", "motion": "bends C₉H₈O₂N groups"}, {"frequency_cm-1": 243, "symmetry": "Au", "relative_intensity": 0, "raman_active": false, "kinetic_energy": "C 41%, O 30%, H 17%", "motion": "bends C₉H₈O₂N groups"}, {"frequency_cm-1": 250, "symmetry": "Ag", "relative_intensity": null, "raman_active": true, "kinetic_energy": "O 33%, C 32%, N 22%", "motion": "bends C₉H₈O₂N groups"}, {"frequency_cm-1": 304, "symmetry": "Ag", "relative_intensity": null, "raman_active": true, "kinetic_energy": "C 49%, H 25%, N 18%", "motion": "bends C₉H₈O₂N groups"}, {"frequency_cm-1": 305, "symmetry": "Au", "relative_intensity": 0, "raman_active": false, "kinetic_energy": "C 55%, H 39%", "motion": "bends C₉H₈O₂N groups"}, {"frequency_cm-1": 313, "symmetry": "Ag", "relative_intensity": null, "raman_active": true, "kinetic_energy": "C 53%, H 30%", "motion": "bends C₉H₈O₂N groups"}, {"frequency_cm-1": 318, "symmetry": "Au", "relative_intensity": 0, "raman_active": false, "kinetic_energy": "C 43%, N 21%", "motion": "bends C₉H₈O₂N groups"}, {"frequency_cm-1": 324, "symmetry": "Au", "relative_intensity": 1, "raman_active": false, "kinetic_energy": "C 29%, O 26%, Mn 23%", "motion": "bends C₉H₈O₂N groups"}, {"frequency_cm-1": 361, "symmetry": "Au", "relative_intensity": 3, "raman_active": false, "kinetic_energy": "Mn 67%, C 23%"}, {"frequency_cm-1": 392, "symmetry": "Ag", "relative_intensity": null, "raman_active": true, "kinetic_energy": "C 67%, O 17%", "motion": "bends C₉H₈O₂N groups"}, {"frequency_cm-1": 412, "symmetry": "Au", "relative_intensity": 4, "raman_active": false, "kinetic_energy": "C 59%, Mn 16%", "motion": "bends C₉H₈O₂N groups"}, {"frequency_cm-1": 419, "symmetry": "Ag", "relative_intensity": null, "raman_active": true, "kinetic_energy": "O 47%, C 33%", "motion": "bends C₉H₈O₂N groups"}, {"frequency_cm-1": 442, "symmetry": "Au", "relative_intensity": 4, "raman_active": false, "kinetic_energy": "C 45%, O 23%", "motion": "bends C₉H₈O₂N groups"}, {"frequency_cm-1": 458, "symmetry": "Ag", "relative_intensity": null, "raman_active": true, "kinetic_energy": "C 68%, H 18%", "motion": "bends C₉H₈O₂N groups"}, {"frequency_cm-1": 462, "symmetry": "Au", "relative_intensity": 2, "raman_active": false, "kinetic_energy": "C 57%, O 16%", "motion": "bends C₉H₈O₂N groups"}, {"frequency_cm-1": 539, "symmetry": "Au", "relative_intensity": 0, "raman_active": false, "kinetic_energy": "C 68%, H 26%", "motion": "bends C₉H₈O₂N groups"}, {"frequency_cm-1": 540, "symmetry": "Ag", "relative_intensity": null, "raman_active": true, "kinetic_energy": "C 68%, H 26%", "motion": "bends C₉H₈O₂N groups"}, {"frequency_cm-1": 573, "symmetry": "Ag", "relative_intensity": null, "raman_active": true, "kinetic_energy": "C 62%, O 27%", "motion": "bends C₉H₈O₂N groups"}, {"frequency_cm-1": 579, "symmetry": "Au", "relative_intensity": 4, "raman_active": false, "kinetic_energy": "C 63%, O 25%", "motion": "bends C₉H₈O₂N groups"}, {"frequency_cm-1": 625, "symmetry": "Au", "relative_intensity": 0, "raman_active": false, "kinetic_energy": "N 100%", "motion": "bends N₃ groups"}, {"frequency_cm-1": 630, "symmetry": "Ag", "relative_intensity": null, "raman_active": true, "kinetic_energy": "C 55%, O 39%", "motion": "bends C₉H₈O₂N groups"}, {"frequency_cm-1": 643, "symmetry": "Au", "relative_intensity": 0, "raman_active": false, "kinetic_energy": "N 99%", "motion": "bends N₃ groups"}, {"frequency_cm-1": 653, "symmetry": "Au", "relative_intensity": 3, "raman_active": false, "kinetic_energy": "C 55%, O 31%", "motion": "bends C₉H₈O₂N groups"}, {"frequency_cm-1": 672, "symmetry": "Ag", "relative_intensity": null, "raman_active": true, "kinetic_energy": "C 82%", "motion": "bends C₉H₈O₂N groups"}, {"frequency_cm-1": 680, "symmetry": "Au", "relative_intensity": 6, "raman_active": false, "kinetic_energy": "C 73%", "motion": "bends C₉H₈O₂N groups"}, {"frequency_cm-1": 695, "symmetry": "Au", "relative_intensity": 4, "raman_active": false, "kinetic_energy": "C 71%, H 17%", "motion": "bends C₉H₈O₂N groups"}, {"frequency_cm-1": 696, "symmetry": "Ag", "relative_intensity": null, "raman_active": true, "kinetic_energy": "C 74%, H 16%", "motion": "bends C₉H₈O₂N groups"}, {"frequency_cm-1": 757, "symmetry": "Au", "relative_intensity": 5, "raman_active": false, "kinetic_energy": "C 42%, H 40%", "motion": "bends C₉H₈O₂N groups"}, {"frequency_cm-1": 760, "symmetry": "Ag", "relative_intensity": null, "raman_active": true, "kinetic_energy": "H 47%, C 37%", "motion": "bends C₉H₈O₂N groups"}, {"frequency_cm-1": 762, "symmetry": "Ag", "relative_intensity": null, "raman_active": true, "kinetic_energy": "C 41%, H 33%, O 18%", "motion": "bends C₉H₈O₂N groups"}, {"frequency_cm-1": 763, "symmetry": "Au", "relative_intensity": 4, "raman_active": false, "kinetic_energy": "C 41%, H 34%, O 18%", "motion": "bends C₉H₈O₂N groups"}, {"frequency_cm-1": 783, "symmetry": "Ag", "relative_intensity": null, "raman_active": true, "kinetic_energy": "C 77%, H 18%", "motion": "bends C₉H₈O₂N groups"}, {"frequency_cm-1": 788, "symmetry": "Au", "relative_intensity": 0, "raman_active": false, "kinetic_energy": "C 71%, H 26%", "motion": "bends C₉H₈O₂N groups"}, {"frequency_cm-1": 853, "symmetry": "Au", "relative_intensity": 0, "raman_active": false, "kinetic_energy": "H 73%", "motion": "bends C₉H₈O₂N groups"}, {"frequency_cm-1": 856, "symmetry": "Ag", "relative_intensity": null, "raman_active": true, "kinetic_energy": "H 74%", "motion": "bends C₉H₈O₂N groups"}, {"frequency_cm-1": 875, "symmetry": "Au", "relative_intensity": 12, "raman_active": false, "kinetic_energy": "C 62%, O 28%"}, {"frequency_cm-1": 876, "symmetry": "Ag", "relative_intensity": null, "raman_active": true, "kinetic_energy": "C 64%, O 26%"}, {"frequency_cm-1": 887, "symmetry": "Au", "relative_intensity": 1, "raman_active": false, "kinetic_energy": "H 66%, C 34%", "motion": "bends C₉H₈O₂N groups"}, {"frequency_cm-1": 893, "symmetry": "Ag", "relative_intensity": null, "raman_active": true, "kinetic_energy": "H 67%, C 33%", "motion": "bends C₉H₈O₂N groups"}, {"frequency_cm-1": 937, "symmetry": "Ag", "relative_intensity": null, "raman_active": true, "kinetic_energy": "C 66%, O 25%"}, {"frequency_cm-1": 939, "symmetry": "Au", "relative_intensity": 7, "raman_active": false, "kinetic_energy": "C 65%, O 26%", "motion": "stretches C–O"}, {"frequency_cm-1": 954, "symmetry": "Ag", "relative_intensity": null, "raman_active": true, "kinetic_energy": "C 55%, N 20%, O 16%"}, {"frequency_cm-1": 957, "symmetry": "Au", "relative_intensity": 1, "raman_active": false, "kinetic_energy": "C 59%, N 18%"}, {"frequency_cm-1": 967, "symmetry": "Ag", "relative_intensity": null, "raman_active": true, "kinetic_energy": "H 71%, C 28%", "motion": "bends C₉H₈O₂N groups"}, {"frequency_cm-1": 977, "symmetry": "Au", "relative_intensity": 0, "raman_active": false, "kinetic_energy": "H 74%, C 26%", "motion": "bends C₉H₈O₂N groups"}, {"frequency_cm-1": 996, "symmetry": "Au", "relative_intensity": 0, "raman_active": false, "kinetic_energy": "H 75%, C 25%", "motion": "bends C₉H₈O₂N groups"}, {"frequency_cm-1": 999, "symmetry": "Ag", "relative_intensity": null, "raman_active": true, "kinetic_energy": "H 76%, C 24%", "motion": "bends C₉H₈O₂N groups"}, {"frequency_cm-1": 1000, "symmetry": "Au", "relative_intensity": 0, "raman_active": false, "kinetic_energy": "C 60%, H 22%"}, {"frequency_cm-1": 1001, "symmetry": "Ag", "relative_intensity": null, "raman_active": true, "kinetic_energy": "C 61%, H 22%"}, {"frequency_cm-1": 1049, "symmetry": "Ag", "relative_intensity": null, "raman_active": true, "kinetic_energy": "N 48%, C 26%, H 15%", "motion": "stretches C–N"}, {"frequency_cm-1": 1051, "symmetry": "Au", "relative_intensity": 2, "raman_active": false, "kinetic_energy": "N 34%, C 34%, H 23%"}, {"frequency_cm-1": 1061, "symmetry": "Au", "relative_intensity": 2, "raman_active": false, "kinetic_energy": "C 47%, H 31%, N 19%"}, {"frequency_cm-1": 1062, "symmetry": "Ag", "relative_intensity": null, "raman_active": true, "kinetic_energy": "C 57%, H 39%", "motion": "stretches C–C"}, {"frequency_cm-1": 1096, "symmetry": "Au", "relative_intensity": 11, "raman_active": false, "kinetic_energy": "C 62%, H 19%, O 15%"}, {"frequency_cm-1": 1099, "symmetry": "Ag", "relative_intensity": null, "raman_active": true, "kinetic_energy": "C 61%, H 19%, O 16%"}, {"frequency_cm-1": 1121, "symmetry": "Au", "relative_intensity": 0, "raman_active": false, "kinetic_energy": "H 60%, C 35%", "motion": "bends C₉H₈O₂N groups"}, {"frequency_cm-1": 1122, "symmetry": "Ag", "relative_intensity": null, "raman_active": true, "kinetic_energy": "H 61%, C 34%", "motion": "bends C₉H₈O₂N groups"}, {"frequency_cm-1": 1160, "symmetry": "Au", "relative_intensity": 4, "raman_active": false, "kinetic_energy": "H 74%, C 21%", "motion": "bends C₉H₈O₂N groups"}, {"frequency_cm-1": 1163, "symmetry": "Ag", "relative_intensity": null, "raman_active": true, "kinetic_energy": "H 61%, C 32%", "motion": "bends C₉H₈O₂N groups"}, {"frequency_cm-1": 1177, "symmetry": "Au", "relative_intensity": 4, "raman_active": false, "kinetic_energy": "H 76%, C 20%", "motion": "bends C₉H₈O₂N groups"}, {"frequency_cm-1": 1183, "symmetry": "Ag", "relative_intensity": null, "raman_active": true, "kinetic_energy": "H 90%", "motion": "bends C₉H₈O₂N groups"}, {"frequency_cm-1": 1210, "symmetry": "Ag", "relative_intensity": null, "raman_active": true, "kinetic_energy": "H 90%", "motion": "bends C₉H₈O₂N groups"}, {"frequency_cm-1": 1210, "symmetry": "Au", "relative_intensity": 0, "raman_active": false, "kinetic_energy": "H 89%", "motion": "bends C₉H₈O₂N groups"}, {"frequency_cm-1": 1249, "symmetry": "Au", "relative_intensity": 2, "raman_active": false, "kinetic_energy": "H 91%", "motion": "bends C₉H₈O₂N groups"}, {"frequency_cm-1": 1254, "symmetry": "Ag", "relative_intensity": null, "raman_active": true, "kinetic_energy": "H 90%", "motion": "bends C₉H₈O₂N groups"}, {"frequency_cm-1": 1275, "symmetry": "Au", "relative_intensity": 19, "raman_active": false, "kinetic_energy": "C 52%, H 46%", "motion": "bends C₉H₈O₂N groups"}, {"frequency_cm-1": 1281, "symmetry": "Ag", "relative_intensity": null, "raman_active": true, "kinetic_energy": "H 54%, C 44%", "motion": "bends C₉H₈O₂N groups"}, {"frequency_cm-1": 1288, "symmetry": "Au", "relative_intensity": 8, "raman_active": false, "kinetic_energy": "H 52%, C 41%", "motion": "bends C₉H₈O₂N groups"}, {"frequency_cm-1": 1290, "symmetry": "Ag", "relative_intensity": null, "raman_active": true, "kinetic_energy": "H 49%, C 45%", "motion": "bends C₉H₈O₂N groups"}, {"frequency_cm-1": 1312, "symmetry": "Au", "relative_intensity": 9, "raman_active": false, "kinetic_energy": "C 61%, H 27%"}, {"frequency_cm-1": 1315, "symmetry": "Ag", "relative_intensity": null, "raman_active": true, "kinetic_energy": "C 66%, H 23%"}, {"frequency_cm-1": 1360, "symmetry": "Au", "relative_intensity": 8, "raman_active": false, "kinetic_energy": "H 59%, C 31%", "motion": "bends C₉H₈O₂N groups"}, {"frequency_cm-1": 1363, "symmetry": "Ag", "relative_intensity": null, "raman_active": true, "kinetic_energy": "N 96%", "motion": "stretches N–N symmetrically"}, {"frequency_cm-1": 1364, "symmetry": "Ag", "relative_intensity": null, "raman_active": true, "kinetic_energy": "H 62%, C 26%", "motion": "bends C₉H₈O₂N groups"}, {"frequency_cm-1": 1373, "symmetry": "Au", "relative_intensity": 15, "raman_active": false, "kinetic_energy": "C 64%, H 25%"}, {"frequency_cm-1": 1375, "symmetry": "Ag", "relative_intensity": null, "raman_active": true, "kinetic_energy": "C 64%, H 23%"}, {"frequency_cm-1": 1420, "symmetry": "Ag", "relative_intensity": null, "raman_active": true, "kinetic_energy": "C 71%, H 22%"}, {"frequency_cm-1": 1421, "symmetry": "Au", "relative_intensity": 24, "raman_active": false, "kinetic_energy": "C 70%, H 22%"}, {"frequency_cm-1": 1462, "symmetry": "Au", "relative_intensity": 15, "raman_active": false, "kinetic_energy": "C 56%, H 38%"}, {"frequency_cm-1": 1465, "symmetry": "Ag", "relative_intensity": null, "raman_active": true, "kinetic_energy": "C 57%, H 35%"}, {"frequency_cm-1": 1489, "symmetry": "Au", "relative_intensity": 7, "raman_active": false, "kinetic_energy": "H 54%, C 45%", "motion": "bends C₉H₈O₂N groups"}, {"frequency_cm-1": 1489, "symmetry": "Ag", "relative_intensity": null, "raman_active": true, "kinetic_energy": "H 78%, C 21%", "motion": "bends C₉H₈O₂N groups"}, {"frequency_cm-1": 1498, "symmetry": "Au", "relative_intensity": 3, "raman_active": false, "kinetic_energy": "H 78%, C 21%", "motion": "bends C₉H₈O₂N groups"}, {"frequency_cm-1": 1499, "symmetry": "Ag", "relative_intensity": null, "raman_active": true, "kinetic_energy": "H 61%, C 38%", "motion": "bends C₉H₈O₂N groups"}, {"frequency_cm-1": 1512, "symmetry": "Ag", "relative_intensity": null, "raman_active": true, "kinetic_energy": "H 67%, C 31%", "motion": "bends C₉H₈O₂N groups"}, {"frequency_cm-1": 1515, "symmetry": "Au", "relative_intensity": 2, "raman_active": false, "kinetic_energy": "H 74%, C 24%", "motion": "bends C₉H₈O₂N groups"}, {"frequency_cm-1": 1565, "symmetry": "Au", "relative_intensity": 11, "raman_active": false, "kinetic_energy": "C 85%", "motion": "stretches C–C"}, {"frequency_cm-1": 1571, "symmetry": "Ag", "relative_intensity": null, "raman_active": true, "kinetic_energy": "C 83%", "motion": "stretches C–C"}, {"frequency_cm-1": 1617, "symmetry": "Au", "relative_intensity": 9, "raman_active": false, "kinetic_energy": "C 77%"}, {"frequency_cm-1": 1620, "symmetry": "Ag", "relative_intensity": null, "raman_active": true, "kinetic_energy": "C 81%", "motion": "stretches C–C"}, {"frequency_cm-1": 1634, "symmetry": "Au", "relative_intensity": 61, "raman_active": false, "kinetic_energy": "C 80%"}, {"frequency_cm-1": 1651, "symmetry": "Ag", "relative_intensity": null, "raman_active": true, "kinetic_energy": "C 76%, N 17%"}, {"frequency_cm-1": 2099, "symmetry": "Au", "relative_intensity": 100, "raman_active": false, "kinetic_energy": "N 100%", "motion": "stretches N–N antisymmetrically"}, {"frequency_cm-1": 3062, "symmetry": "Ag", "relative_intensity": null, "raman_active": true, "kinetic_energy": "H 95%", "motion": "stretches C–H symmetrically"}, {"frequency_cm-1": 3064, "symmetry": "Au", "relative_intensity": 0, "raman_active": false, "kinetic_energy": "H 95%", "motion": "stretches C–H symmetrically"}, {"frequency_cm-1": 3096, "symmetry": "Ag", "relative_intensity": null, "raman_active": true, "kinetic_energy": "H 95%", "motion": "stretches C–H symmetrically"}, {"frequency_cm-1": 3096, "symmetry": "Au", "relative_intensity": 2, "raman_active": false, "kinetic_energy": "H 95%", "motion": "stretches C–H symmetrically"}, {"frequency_cm-1": 3115, "symmetry": "Au", "relative_intensity": 0, "raman_active": false, "kinetic_energy": "H 91%", "motion": "stretches C–H antisymmetrically"}, {"frequency_cm-1": 3115, "symmetry": "Ag", "relative_intensity": null, "raman_active": true, "kinetic_energy": "H 90%", "motion": "stretches C–H antisymmetrically"}, {"frequency_cm-1": 3148, "symmetry": "Au", "relative_intensity": 6, "raman_active": false, "kinetic_energy": "H 92%", "motion": "stretches C–H"}, {"frequency_cm-1": 3149, "symmetry": "Ag", "relative_intensity": null, "raman_active": true, "kinetic_energy": "H 92%", "motion": "stretches C–H"}, {"frequency_cm-1": 3157, "symmetry": "Au", "relative_intensity": 0, "raman_active": false, "kinetic_energy": "H 90%", "motion": "stretches C–H antisymmetrically"}, {"frequency_cm-1": 3157, "symmetry": "Ag", "relative_intensity": null, "raman_active": true, "kinetic_energy": "H 90%", "motion": "stretches C–H antisymmetrically"}, {"frequency_cm-1": 3161, "symmetry": "Ag", "relative_intensity": null, "raman_active": true, "kinetic_energy": "H 92%", "motion": "stretches C–H"}, {"frequency_cm-1": 3161, "symmetry": "Au", "relative_intensity": 0, "raman_active": false, "kinetic_energy": "H 92%", "motion": "stretches C–H"}, {"frequency_cm-1": 3183, "symmetry": "Ag", "relative_intensity": null, "raman_active": true, "kinetic_energy": "H 92%", "motion": "stretches C–H"}, {"frequency_cm-1": 3184, "symmetry": "Au", "relative_intensity": 1, "raman_active": false, "kinetic_energy": "H 92%", "motion": "stretches C–H"}, {"frequency_cm-1": 3197, "symmetry": "Au", "relative_intensity": 2, "raman_active": false, "kinetic_energy": "H 91%", "motion": "stretches C–H"}, {"frequency_cm-1": 3199, "symmetry": "Ag", "relative_intensity": null, "raman_active": true, "kinetic_energy": "H 91%", "motion": "stretches C–H"}]}, "ground_state": {"method": "r²SCAN+rVV10", "program": "dft", "energy_above_hull_meV_per_atom": 254, "magnetic_order": "antiferromagnetic"}, "notes_on_the_results": {"notes": ["The Born charges, as means over directions and each element's atoms, are 3.41 for Mn, 0.26 for C, −1.38 for O, −0.74 for N and 0.07 for H. A line's dipole needn't follow from the mean Born charges, since their principal values run from 2.08 to 4.47 for Mn, from −1.07 to 2.66 for C, from −3.41 to −0.33 for O and from −3.26 to 4.37 for N.", "The remaining notes are on the crystal's structure and ground state.", "Its volume ends 6% smaller than in the measured structure from which it began. The calculation leaves out thermal and zero-point expansion."]}, "run_times": {"this_property": ["r²SCAN+rVV10 finite-difference Γ-point phonons with their ground state (88 atoms, 24 k-points, spin-polarised): 2.6 h on 16 vCPUs (Intel Xeon).", "r²SCAN+rVV10 single point with Berry-phase polarisation, 133 runs (88 atoms, 45 k-points, spin-polarised): 14 s to 3.3 min each on 16 vCPUs, summing to 3.2 h.", "HSE06 single point (88 atoms, 8 k-points, spin-polarised): 2.4 min on 16 vCPUs (Intel Xeon).", "HSE06 DFPT permittivity and Born charges with their ground state (88 atoms, 8 k-points, further k-points of its own for the field's response, spin-polarised): 25 min on 32 vCPUs (Intel Xeon).", "Together these used 107 vCPU-hours."]}}